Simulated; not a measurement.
{"formula": "CeO2", "space_group": "Fm-3m", "property": "point defect", "of": {"defect": "F on O's site"}, "method": {"name": "HSE06 supercell at one k-point, with the atoms relaxed from where r²SCAN left them after a search in PBEsol, and corrected for its size, with r²SCAN's changes of energy in a larger supercell of 117 atoms", "program": "VASP 6.6.1, with our DFT code for the band gap and the permittivities, and pydefect 0.10.1 for the correction", "known_error": "Twenty donors' levels were 0.13 eV from measured ones on average, but the eight deeper than 0.1 eV were 0.3 off and the worst 1.2; those tests had no larger supercell and no relaxation in the hybrid."}, "notes": ["Charges from +1 to −1 were calculated, in a supercell of 60 atoms whose images lie 10.2 Å apart. There, at one mean-value k-point, away from Γ, VASP relaxed eight defect structures with PBEsol, and then, with r²SCAN, the best at each charge that the defect held. A relaxation stops, often at its first step in the second functional, once it is predicted to gain under 4 meV more in the first or 8 meV in the second, and that gain is counted. One that runs out of steps may have up to 50 meV left. The size correction (after Kumagai and Oba) uses a static permittivity of 29.", "Only the nearest neighbours are listed, so longer bonds may be left out.", "The remaining notes are on the crystal's structure and ground state.", "The gap in r²SCAN is typically 20 to 30% too narrow, by our tests."], "caution": "Some of these results are doubtful; see the notes after them.", "structure": {"cell": {"a": 5.438}, "sites": [["Ce", "4a", 0, 0, 0], ["O", "8c", 0.25, 0.25, 0.25]], "relaxed_in": "r²SCAN", "starting_structure": "a measured one from the Crystallography Open Database"}, "values": {"host_band_gap_eV": 3.51, "stable_charges": [1, 0], "further_charges_may_be_stable": true, "transition_levels": [{"charges": "+1/0", "above_valence_band_eV": 2.97, "below_conduction_band_eV": 0.54}], "capture_of_a_carrier": {"charge_before": 0, "captures": "hole", "zero_phonon_line_eV": 2.97, "relaxation_energy_eV": 0.71, "mean_phonon_energy_meV": 64, "huang_rhys_factor": 11.2, "classical_barrier_to_nonradiative_capture_eV": 1.8, "emission_peak_if_radiative_eV": 2.26, "emission_width_at_300_K_eV": 0.55}}, "ground_state": {"method": "r²SCAN", "program": "our DFT code", "energy_above_hull_meV_per_atom": 0, "magnetic_order": "none"}, "notes_on_the_results": {"notes": ["VASP then relaxed the perfect cell and two of the defect's structures in HSE06, on the same lattice. The perfect cell's atoms hardly moved. The valence-band top is the perfect cell's highest level, moved by r²SCAN's step from its k-point to the true top, and the gap of 3.5 eV is HSE06's by our DFT code.", "With r²SCAN, VASP also relaxed the states that are stable or nearly so in a larger supercell, of 117 atoms whose images lie 12.8 Å apart, and corrected them likewise. That changed their energies by −0.01 eV at +1 and −0.01 eV at 0. HSE06 wasn't run in that cell, and its energies at those charges are given the same changes.", "As the Fermi level rises through the gap, the defect's charge goes from +1 to 0. (+1/0) lies 2.97 eV above the valence-band top and 0.54 eV below the conduction-band bottom. No negative state was found to be stable in the gap (but no starting structure put a second electron into the first one's distortion).", "Counting from the valence-band top, the study from r²SCAN's energies, in the same gap, has (+1/0) at 3.06 eV. That study's energy at a charge of 0 isn't plain r²SCAN's, whose self-interaction tends to spread a carrier. The trapped electron's energy is taken from its orbital, as calculated in the same structure without that carrier.", "At a charge of +1, it has 4 Ce at 2.46 Å and 6 O at 2.67 Å, where O had 4 Ce at 2.35 Å and 6 O at 2.72 Å. At a charge of 0, with one unpaired electron and 85% of the atoms' spin on one Ce, it has 4 Ce at 2.46 Å and 6 O at 2.66 to 2.75 Å, where O had 4 Ce at 2.35 Å and 6 O at 2.72 Å.", "The defect's own relaxation in HSE06 gained 0.01 eV at +1 and 0.04 eV at 0. With self-interaction taken out, the study in r²SCAN traps an electron 0.45 eV from the conduction-band bottom, at a charge of 0. Methods can differ by half an eV or more on such a carrier, even on one structure.", "At a charge of 0 the defect can capture a hole from the valence-band top, which frees 2.97 eV. The atoms then move, by 1.2 amu^½ Å in mass-weighted distance, and give 0.71 eV to phonons, so the emission peaks at 2.26 eV. Of that relaxation, 0.22 eV is the correction for the cell's size, mostly for the ions' polarisation beyond it. The motion and its forces are only those within the cell. By the forces that set off that motion, the phonons' mean energy is 64 meV, and so the Huang–Rhys factor is 11. That makes the band 0.50 eV wide at half its height in the cold, and 0.55 eV at 300 K. The two states' parabolas cross 1.8 eV up, which is the classical barrier to capture without light. Any error in HSE06's gap passes into these energies. Stiff modes rule the phonons' mean energy, so the Huang–Rhys factor is a lower bound. In our one test, HSE06 put the emission of C in GaN 0.6 eV too low.", "Much of the conduction-band bottom lies on Ce, whose 4f levels r²SCAN misplaces, so the defect's levels are less sure than usual. At a charge of −1 the extra electrons spread widely from each of the search's usual starting structures that settled in PBEsol, whose conduction band lies too low. A DX centre isn't ruled out.", "HSE06 often makes so wide a gap too narrow, by a few tenths of an eV or, in the widest, by over 2 eV, so levels may lie further from one edge or both than is given, and one just inside the true gap may be missed."]}, "run_times": {"this_property": ["Our DFT code, r²SCAN single point (3 atoms, 6×6×6 k-mesh): 2 s on 4 vCPUs (AMD EPYC).", "Our DFT code, HSE06 single point with band energies (3 atoms, 6×6×6 k-mesh, bands at 4 k-points): 15 s on 16 vCPUs (AMD EPYC).", "Our DFT code, r²SCAN single point with band energies (3 atoms, 432 k-points, bands at 4 k-points): 3 s on 4 vCPUs (AMD EPYC).", "Our DFT code, r²SCAN DFPT Γ-point phonons, permittivity and Born charges with their ground state (3 atoms, 7×7×7 k-mesh, 8×8×8 k-mesh for the field's response in a reduced basis, 12×12×12 k-mesh for the sum of the electric susceptibility): 41 s on 4 vCPUs (AMD EPYC).", "pydefect, finite-size charge corrections, 15 runs: 2 to 3 s each on 4 vCPUs, summing to 35 s.", "Its runs, timed or not, include those on the perfect crystal, and the semilocal search for the defect's structures."]}}